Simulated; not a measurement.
{"formula": "NH4MgPO4·6H2O", "space_group": "Pmn2_1", "property": "point defect", "of": {"defect": "Li on Mg's site"}, "method": {"name": "DD-RSH-CAM supercell at one k-point, with the atoms held where r²SCAN+rVV10 left them after a search in PBEsol, and corrected for its size", "program": "VASP 6.6.1, with our DFT code for the band gap and the permittivities, and pydefect 0.10.1 for the correction", "known_error": "Four deep acceptors' levels were 0.4 to 1.2 eV deeper than measured."}, "notes": ["Charges from +1 to −1 were calculated, in a supercell of 116 atoms whose images lie 9.2 Å apart. There, at one mean-value k-point, away from Γ, VASP relaxed twelve defect structures with PBEsol, and then, with r²SCAN+rVV10, the best at each charge that the defect held. A relaxation stops, often at its first step in the second functional, once it is predicted to gain under 4 meV more in the first or 8 meV in the second, and that gain is counted. One that runs out of steps may have up to 50 meV left. The size correction (after Kumagai and Oba) uses a static permittivity of 5.4 to 6.9 by axis.", "This Li has no valence electron left to give once the defect's charge is −1, so at +1 the further holes are on the host's atoms. Only the nearest neighbours are listed, so longer bonds may be left out.", "The remaining notes are on the crystal's structure and ground state.", "In a crystal of molecules, the gap in r²SCAN+rVV10 was typically 35 to 45% narrower than by G₀W₀ in our tests."], "caution": "Some of these results are doubtful; see the notes after them.", "values": {"host_band_gap_eV": 9.87, "stable_charges": [1, 0, -1], "further_charges_may_be_stable": true, "transition_levels": [{"charges": "+1/0", "above_valence_band_eV": 3.37, "below_conduction_band_eV": 6.5}, {"charges": "0/-1", "above_valence_band_eV": 3.52, "below_conduction_band_eV": 6.34}]}, "structure": {"cell": {"a": 6.902, "b": 6.049, "c": 11.128}, "sites": [["N", "2a", 0, 0.1217, 0.0003], ["H", "2a", 0, 0.1449, 0.0915], ["H", "2a", 0, 0.2709, 0.9529], ["H", "2a", 0, 0.678, 0.3959], ["H", "2a", 0, 0.7769, 0.5278], ["H", "4b", 0.1205, 0.0275, 0.9803], ["H", "4b", 0.1169, 0.5084, 0.2412], ["H", "4b", 0.1808, 0.877, 0.7166], ["H", "4b", 0.1798, 0.6673, 0.9331], ["H", "4b", 0.202, 0.2953, 0.5544], ["H", "4b", 0.2512, 0.1245, 0.7298], ["Mg", "2a", 0, 0.1289, 0.3613], ["P", "2a", 0, 0.499, 0.733], ["O", "2a", 0, 0.4469, 0.2819], ["O", "2a", 0, 0.5198, 0.8714], ["O", "2a", 0, 0.7314, 0.6752], ["O", "2a", 0, 0.8163, 0.4412], ["O", "4b", 0.1839, 0.3755, 0.6918], ["O", "4b", 0.2062, 0.0304, 0.2411], ["O", "4b", 0.2224, 0.235, 0.4718]], "relaxed_in": "r²SCAN+rVV10", "starting_structure": "a measured one from the Crystallography Open Database"}, "ground_state": {"method": "r²SCAN+rVV10", "program": "our DFT code", "energy_above_hull_meV_per_atom": 0, "magnetic_order": "none"}, "notes_on_the_results": {"notes": ["VASP then ran DD-RSH-CAM on three of the defect's structures and on the perfect cell, with the atoms held. Those are the states that were stable in r²SCAN or might become so, and the hybrid hasn't tested any other charge. The valence-band top is the perfect cell's highest level, moved by r²SCAN's step from its k-point to the true top, and the gap of 9.9 eV is DD-RSH-CAM's by our DFT code. DD-RSH-CAM's share of exact exchange falls from 100% at short range to 44% at long range, which is the inverse of the crystal's electronic permittivity, and is half way between at 0.4 Å.", "As the Fermi level rises through the gap, the defect's charge goes from +1 to 0, then −1. (+1/0) lies 3.37 eV above the valence-band top and 6.50 eV below the conduction-band bottom. (0/−1) lies 3.52 eV above the valence-band top and 6.34 eV below the conduction-band bottom.", "Counting from the valence-band top, the study from r²SCAN+rVV10's energies, in HSE06's gap of 6.7 eV, has (0/−1) at 2.29 eV. That puts (0/−1) 4.43 eV below HSE06's conduction-band bottom. That study's energy at a charge of 0 isn't plain r²SCAN's, whose self-interaction tends to spread a carrier. The trapped hole's energy is taken from its orbital, as calculated in the same structure without that carrier.", "At a charge of −1, it has 6 O at 2.04 to 2.25 Å, where Mg had 6 O at 2.04 to 2.12 Å. At a charge of 0, with one unpaired electron and 95% of the atoms' spin on one O, it has 6 O at 2.03 to 2.22 Å, where Mg had 6 O at 2.04 to 2.12 Å. At a charge of +1, it has 6 O at 1.95 to 2.38 Å, where Mg had 6 O at 2.04 to 2.12 Å, and lies 0.3 Å off the site, and one O atom has moved 1.2 Å off its site, and two O have formed a bond of 1.46 Å.", "At a charge of +1, DD-RSH-CAM leaves a force of 2.9 eV/Å, net of any in the perfect cell, on an atom, so that state might gain up to some tenths of an eV by relaxing. With self-interaction taken out, the study in r²SCAN traps a hole 2.29 eV from the valence-band top, at a charge of 0. Methods can differ by half an eV or more on such a carrier, even on one structure.", "No starting structure put a second hole into the first one's distortion, so a state with two may lie lower than any here, which would deepen its level or add one.", "The charge 0 is stable by only 0.07 eV, which is within this method's error, so it may not be stable at all. In the study in r²SCAN, the last hole at a charge of +1 is bound hardly more deeply, if at all, than one that traps itself in the perfect crystal, which gains 1.24 eV with its self-interaction avoided. So it may belong or pass to the host, and that charge may not be stable. In our tests on nine oxides of Zn, Cd or main-group metals, DD-RSH-CAM's gap was always wider than the measured one, by 0.7 eV on average. So this gap may be too wide, and levels may lie nearer one edge or both than is given."]}, "run_times": {"this_property": ["Our DFT code, r²SCAN DFPT permittivity and Born charges with their ground state (58 atoms, 24 k-points, further k-points of its own for the field's response): 18 s on 16 vCPUs (AMD EPYC).", "Our DFT code, RPA@r²SCAN dielectric matrix at one q-point with its ground state (58 atoms, 2 k-points, 1,938 empty bands, 150 eV screening cutoff): 2.3 min on 16 vCPUs (Intel Xeon).", "Our DFT code, DD-RSH-CAM single point (58 atoms, 18 k-points): 3.1 min on 16 vCPUs (AMD EPYC).", "Our DFT code, DD-RSH-CAM's screened stand-in single point with band energies (58 atoms, 18 k-points, bands at 1 k-point): 4.5 min on 16 vCPUs (Intel Xeon).", "Our DFT code, r²SCAN single point (58 atoms, 24 k-points): 25 s on 4 vCPUs (AMD EPYC).", "Our DFT code, r²SCAN single point (58 atoms, 90 k-points): 10 s on 16 vCPUs (AMD EPYC).", "Our DFT code, r²SCAN single point with band energies, 3 runs (58 atoms): from 16 s (24 k-points, bands at 58 k-points) to 25 s (75 k-points, bands at 4 k-points) on 16 vCPUs, summing to 64 s.", "Our DFT code, HSE06 single point with band energies (58 atoms, 18 k-points, bands at 1 k-point): 94 s on 16 vCPUs (AMD EPYC).", "Our DFT code, r²SCAN DFPT Γ-point phonons, permittivity and Born charges with their ground state (58 atoms, 24 k-points, further k-points of its own for the field's response): 4.7 min on 16 vCPUs (Intel Xeon).", "pydefect, finite-size charge corrections, 23 runs: 2 to 3 s each on 4 vCPUs, summing to 52 s.", "Its runs, timed or not, include those on the perfect crystal, and the semilocal search for the defect's structures."]}}